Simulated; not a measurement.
{"formula": "Ra4Mn3AmO12", "space_group": "R-3m", "property": "electric field gradients and quadrupole couplings", "method": {"name": "r²SCAN+U (U = 1.7 eV on Mn)", "program": "dft", "known_error": "In our tests on 74 crystals, none a known magnet or with a U, 83 quadrupole couplings lay typically 10% from the measured ones, but small ones can be far off, and in four salts with nearly degenerate d orbitals Fe's Mössbauer splittings were mostly 1.6 to 3 times too large."}, "notes": ["The gradients are for atoms at rest. Vzz is the tensor's principal value of largest size. A coupling is the size of eQVzz/h, for the isotope's tabulated quadrupole moment Q (Stone, IAEA, INDC(NDS)-0833, 2021). A site's number counts its element's sites in the structure's order.", "Spin–orbit coupling is left out, which can move the gradients at and beside Am. In our tests it moved some heavy elements' by next to nothing, and Bi's in Bi₂Se₃ by over half.", "We haven't compared a gradient at Ra1 and Ra2 with measurement, so the known error doesn't cover it.", "The remaining notes are on the crystal's structure and ground state.", "Nearly all the compounds of Am and Ra from which the hull is built are copies of like elements' compounds, so a missing competing phase is likelier than usual.", "A partly filled 5f shell has several states in r²SCAN, and a calculation can end in one that is up to 0.1 eV per atom above the lowest, with another gap and another ranking of the magnetic orders. In our tests against measurement, r²SCAN bound trivalent americium too weakly, by about 0.8 eV for each Am atom, and tetravalent by 0.4. So it can make americium divalent where it really isn't.", "The ground state's moments on americium are the spins alone, without the orbital moments that spin–orbit coupling brings. In trivalent americium, the usual kind, the orbital moment cancels the spin, so americium may really have no moment.", "r²SCAN puts the filled 5f levels of americium too high and the empty ones too low, so the real gap may be much wider than r²SCAN's, as it was by 1.5 to 2 eV in our tests of three dioxides.", "With spin–orbit coupling a gap in r²SCAN+U is usually too narrow, so it needn't be nearer the real one than the gap without.", "r²SCAN+U can choose the wrong magnetic order, or give one to a crystal that really has none."], "caution": "The crystal's structure or ground state is in some doubt; see the notes after the results.", "structure": {"cell": {"a": 5.915, "c": 28.721}, "sites": [["Ra", "6c", 0, 0, 0.2158], ["Ra", "6c", 0, 0, 0.3693], ["Mn", "3a", 0, 0, 0], ["Mn", "6c", 0, 0, 0.0877], ["Am", "3b", 0, 0, 0.5], ["O", "18h", 0.1427, 0.8573, 0.9575], ["O", "18h", 0.1565, 0.8435, 0.1231]], "relaxed_in": "r²SCAN+U (U = 1.7 eV on Mn)", "starting_structure": "a guess, made by putting other elements into another crystal's structure, with its cell estimated from like compounds, by learned potentials and a fit to DFT's volumes"}, "values": {"sites": {"Ra1": {"Vzz_1e21_V_per_m2": 9.19, "asymmetry": 0.03}, "Ra2": {"Vzz_1e21_V_per_m2": 14.6, "asymmetry": 0.04}, "Mn1": {"Vzz_1e21_V_per_m2": -1.82, "asymmetry": 0.23, "Vzz_axis": "at 44° to its shortest bond (to O)", "isotope": "55Mn", "quadrupole_coupling_size_MHz": 14.5, "highest_NQR_line_MHz": 4.32}, "Mn2": {"Vzz_1e21_V_per_m2": -1.06, "asymmetry": 0.35, "Vzz_axis": "towards a neighbouring O", "isotope": "55Mn", "quadrupole_coupling_size_MHz": 8.46, "highest_NQR_line_MHz": 2.48}, "Am": {"Vzz_1e21_V_per_m2": null}, "O1": {"Vzz_1e21_V_per_m2": -7.65, "asymmetry": 0.17, "isotope": "17O", "quadrupole_coupling_size_MHz": 4.74, "highest_NQR_line_MHz": 1.41}, "O2": {"Vzz_1e21_V_per_m2": 7.24, "asymmetry": 0.05, "isotope": "17O", "quadrupole_coupling_size_MHz": 4.48, "highest_NQR_line_MHz": 1.34}}}, "ground_state": {"method": "r²SCAN+U", "program": "dft", "energy_above_hull_meV_per_atom": 0, "magnetic_order": "antiferromagnetic"}, "notes_on_the_results": {"notes": ["In 10²¹ V/m², Vzz comes out as +8.63 (asymmetry 0.39) at Am. That isn't given as a value, since the f shell may be partly filled, and this calculation can't be relied on for which of its orbitals are filled.", "By Löwdin's projections, Mn1's d orbitals hold 5.04 electrons, and dxy + dx²−y² − (dxz + dyz)/2 − dz² is +0.01, with z along the axis of Vzz; Mn2's d orbitals hold 5.01 electrons, and dxy + dx²−y² − (dxz + dyz)/2 − dz² is −0.03, with z along the axis of Vzz. These counts move charge from anions to cations, so they compare only between sites with like neighbours, and to about 0.03 electron. A positive imbalance makes Vzz more positive, but uneven p orbitals, which aren't counted, often outweigh it.", "The gradients are those of the magnetic state, whose order, uneven filling of the orbitals or slight distortion can give a site a gradient or an asymmetry that the structure's symmetry forbids. Where it makes a site's atoms differ, the largest is given. Vzz runs from −7.65 to −7.23 at O1 and from +6.05 to +7.24 at O2. An NQR line leaves out the hyperfine field of that order, which would split it.", "The remaining notes are on the crystal's structure and ground state.", "In its magnetic order, a distortion strains the crystal by up to 0.5% and shifts atoms by up to 0.03 Å, which is averaged out in the structure that is given.", "The ground state's band edges weren't searched for again with spin–orbit coupling, so its gap with that may be too wide."]}, "run_times": {"this_property": ["r²SCAN+U single point with electric field gradients (40 atoms, 80 k-points, spin-polarised): 1.9 min on 16 vCPUs (Intel Xeon).", "r²SCAN+U single point (40 atoms, 80 k-points, spin-polarised): 1.8 min on 16 vCPUs (Intel Xeon).", "Together these used 60 vCPU-minutes."]}}